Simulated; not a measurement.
{"formula": "Nb2O5", "space_group": "C2/c", "property": "a dopant's or impurity's charge states, levels and formation energy", "of": {"defect": "Ta on Nb's site"}, "series": ["Guests on Nb's site in Nb2O5 (C2/c)", "Ta on Nb's site in different crystals"], "results": {"r²SCAN": {"method": {"name": "r²SCAN supercell at one k-point, searched from several starting structures in PBEsol, corrected for its size, and set against HSE06's band edges, with the energies of the states that are stable or nearly so from a larger supercell of 168 atoms", "program": "VASP 6.6.1 for the supercells and the alignment of the band edges, and our DFT code for the host's permittivities, gap in HSE06 and competing phases, with our own scripts for the search, the relaxations and the size correction", "known_error": "As it's run here, against 33 measured levels of 4d and 5d metals on a site (21 in Si or Ge), this method was 0.18 eV off on average, or 14% of the gap (35% at worst), and mostly too high, where guessing mid-gap is 26% off. Any that it didn't find in the gap (5) count as at its edge. That passed our mark. The tests of the method as it's run here weren't blind: the calculation, and our rules for which values count, were refined after results on those cases had been seen, though nothing was fitted to them. Formation energies were checked only for 8 interstitial 3d metals in Si, and were 0.43 eV (16%) from measured ones on average, and mostly too low.", "formation_energies": "They are VASP's, all raised by 0.52 eV, which is our DFT code's difference from it on single points at a charge of 0, each with its own elements. That is because VASP's PAW files here are lighter. The codes' difference can change with the guest's valence and bonds, so at another charge most of that shift may not apply."}, "values": {"host_band_gap_in_HSE06_eV": 4.06, "stable_charges": [0], "further_charges_may_be_stable": true, "transition_levels": [], "formation_energy_with_fermi_level_at_valence_band_top_eV": {"0": 0.01}, "formation_energy_with_fermi_level_in_mid_gap_eV": 0.01, "growth_for_these_energies": {"favours_the_defect": "most", "chemical_potentials_from_elements_at_0_K_eV": {"Ta": -2.84, "Nb": -2.13}, "in_equilibrium_with": ["solid Ta₉NbO₂₅ (structure by analogy)"]}}, "bader_charges": {"method": "Bader's partition of r²SCAN's density in our DFT code, on VASP's structures and spins, in units of e. They are usually much smaller than formal charges.", "by_the_cell's_charge": {"+2": {"guest": 2.99, "atom_that_it_replaces": 2.88, "nearest_neighbours": [{"element": "O", "count": 6, "mean_charge": -1.02, "in_the_perfect_crystal": -1.17}]}, "0": {"guest": 3.04, "atom_that_it_replaces": 2.88, "nearest_neighbours": [{"element": "O", "count": 6, "mean_charge": -1.19, "in_the_perfect_crystal": -1.17}]}}}, "second_code": {"method": "Our DFT code repeated the stable states in r²SCAN as single points on VASP's structures and spins, with its own PAW files and its own energies of the elements. It then searched each for a lower electronic state, with the spin free and the atoms held. The structures, the band edges, any change in a larger supercell and any hydrogen-like estimate are taken from the first calculation, so those aren't checked.", "formation_energy_from_the_elements_in_mid_gap": {"dft_eV": -0.7, "difference_as_percent": 42.8}, "search_by_charge": {"+2": "It found no state more than 0.05 eV lower.", "0": "It found no state more than 0.05 eV lower."}}}, "HSE06": {"method": {"name": "HSE06 supercell at one k-point, with the atoms relaxed from where r²SCAN left them after a search in PBEsol, and corrected for its size, with r²SCAN's changes of energy in a larger supercell of 168 atoms", "program": "Our DFT code, after the semilocal runs in VASP 6.6.1, with our own scripts for the search, the relaxations and the size correction", "known_error": "As it's run here, against 33 measured levels of 4d and 5d metals on a site (21 in Si or Ge), this method was 0.12 eV off on average, or 10% of the gap (32% at worst), and mostly too high, where guessing mid-gap is 26% off. Any that it didn't find in the gap (6) count as at its edge. That passed our mark. The tests of the method as it's run here weren't blind: the calculation, and our rules for which values count, were refined after results on those cases had been seen, though nothing was fitted to them."}, "values": {"host_band_gap_eV": 4.08, "stable_charges": [0], "further_charges_may_be_stable": true, "transition_levels": []}}, "DD-RSH-CAM": {"method": {"name": "DD-RSH-CAM supercell at one k-point, with the atoms relaxed from where r²SCAN left them after a search in PBEsol, and corrected for its size, with r²SCAN's changes of energy in a larger supercell of 168 atoms", "program": "Our DFT code, after the semilocal runs in VASP 6.6.1, with our own scripts for the search, the relaxations and the size correction", "known_error": "As it's run here, against 31 measured levels of 4d and 5d metals on a site (21 in Si or Ge), this method was 0.17 eV off on average, or 13% of the gap (32% at worst), and mostly too high, where guessing mid-gap is 25% off. Any that it didn't find in the gap (6) count as at its edge. That passed our mark. It gave no value for 2 more. The tests of the method as it's run here weren't blind: the calculation, and our rules for which values count, were refined after results on those cases had been seen, though nothing was fitted to them."}, "values": {"host_band_gap_eV": 4.82, "stable_charges": [0], "further_charges_may_be_stable": true, "transition_levels": []}}}, "formation_energy_from_the_elements_in_mid_gap": {"about": "The guest comes from its element at 0 K, and any atom that it replaces returns to its own, so no compound limits their chemical potentials. The Fermi level is in the middle of HSE06's gap, and each method has its own lowest charge there. The elements have r²SCAN's structures and magnetic orders in each method, but for weak moments and moves worth under 0.05 eV, and any change that r²SCAN found in a larger supercell is added in each. Unless it's noted otherwise, the r²SCAN and rev-vdW-DF2 values are VASP's, shifted by our DFT code's difference from it on single points in r²SCAN. The HSE06 value comes from the same code and supercells as its levels, with no dispersion forces. The rev-vdW-DF2 value comes from single points in VASP on r²SCAN's structures and spins, at each charge within 0.5 eV of the lowest in r²SCAN. HSE06's and rev-vdW-DF2's formation energies haven't been checked against measurements. HSE06's value rests on elemental Nb and Ta, and a hybrid is poorly suited to a metal with partly filled d bands. The shift of VASP's values is 0.52 eV upwards.", "r²SCAN": {"program": "VASP, shifted towards our DFT code", "charge": 0, "energy_eV": -0.7}, "HSE06": {"program": "our DFT code", "charge": 0, "energy_eV": -0.67, "by_charge_with_fermi_level_at_valence_band_top_eV": {"0": -0.67}}, "rev-vdW-DF2": {"program": "VASP, shifted towards our DFT code", "charge": 0, "energy_eV": -0.59}, "agreement": {"on_the_sign": "they agree", "spread_eV": 0.11, "spread_as_percent_of_the_mean_size": 17}}, "explaining_quantities": {"about": "These are for the first supercell, and the charges that came out stable, except those whose energy is only an estimate. Each functional relaxes from the last one's structure, and stops once it's predicted to gain under 8 meV more (16 in r²SCAN, after its first step), so distances may be a few hundredths of an Å off its own minimum, or still the last one's. One k-point can split bonds that should be equal, by as much as 6% for a soft centre in a narrow gap, and so a splitting of that size doesn't show a real distortion. A guest's move off its site may be false too. Orbitals are Kohn–Sham ones at the supercell's one k-point, which misses the band edges, and count from that functional's own valence-band top with no correction for the cell's charge, so they aren't transition levels. The nearest atoms needn't all be bonded.", "host_band_edges_on_r²SCAN's_structure_with_the_mean_potentials_aligned": {"r²SCAN": {"valence_band_top_eV": 0.0, "conduction_band_bottom_eV": 3.01}, "HSE06": {"valence_band_top_eV": -0.7, "conduction_band_bottom_eV": 3.36}}, "host_static_permittivity_in_r²SCAN_principal_values": [17.1, 30.3, 58.0], "r²SCAN": {"moments_and_shares": "within VASP's atomic spheres", "nearest_atoms_of_the_replaced_atom_Å": {"O": [1.82, 1.93, 1.96, 2.06, 2.13, 2.23]}, "by_charge": {"+2": {"is_settled": false, "nearest_atoms_Å": {"O": [1.84, 1.86, 1.89, 2.09, 2.17, 2.19]}, "guest_off_its_site_Å": 0.16, "largest_move_of_a_host_atom_Å": 0.74, "the_cell's_moment_μB": 0, "highest_filled_orbital": {"eV": -0.07, "percent_on_the_guest": 0}, "lowest_empty_orbital": {"eV": 3.03, "percent_on_the_guest": 0}}, "0": {"no_atom_moved_in_this_functional": true, "nearest_atoms_Å": {"O": [1.83, 1.93, 1.96, 2.03, 2.09, 2.18]}, "guest_off_its_site_Å": 0.04, "largest_move_of_a_host_atom_Å": 0.03, "the_cell's_moment_μB": 0, "highest_filled_orbital": {"eV": -0.12, "percent_on_the_guest": 0}, "lowest_empty_orbital": {"eV": 3.11, "percent_on_the_guest": 1}}}}, "HSE06": {"moments_and_shares": "Hirshfeld's and Voronoi's, in our DFT code", "nearest_atoms_of_the_replaced_atom_Å": {"O": [1.78, 1.91, 1.94, 2.07, 2.12]}, "by_charge": {"+2": {"is_settled": false, "nearest_atoms_Å": {"O": [1.82, 1.86, 1.89, 2.06, 2.16, 2.21]}, "guest_off_its_site_Å": 0.17, "largest_move_of_a_host_atom_Å": 0.72, "the_cell's_moment_μB": 0, "highest_filled_orbital": {"eV": -0.11, "percent_on_the_guest": 0}, "lowest_empty_orbital": {"eV": 4.23, "percent_on_the_guest": 0}}, "0": {"nearest_atoms_Å": {"O": [1.81, 1.92, 1.96, 2.05, 2.1, 2.19]}, "guest_off_its_site_Å": 0.03, "largest_move_of_a_host_atom_Å": 0.03, "the_cell's_moment_μB": 0, "highest_filled_orbital": {"eV": -0.15, "percent_on_the_guest": 0}, "lowest_empty_orbital": {"eV": 4.27, "percent_on_the_guest": 1}}}}, "DD-RSH-CAM": {"moments_and_shares": "Hirshfeld's and Voronoi's, in our DFT code", "nearest_atoms_of_the_replaced_atom_Å": {"O": [1.77, 1.9, 1.94, 2.06, 2.12]}, "by_charge": {"+2": {"is_settled": false, "nearest_atoms_Å": {"O": [1.81, 1.85, 1.89, 2.05, 2.14, 2.21]}, "guest_off_its_site_Å": 0.17, "largest_move_of_a_host_atom_Å": 0.71, "the_cell's_moment_μB": 0, "highest_filled_orbital": {"eV": -0.11, "percent_on_the_guest": 0}, "lowest_empty_orbital": {"eV": 5.0, "percent_on_the_guest": 0}}, "0": {"nearest_atoms_Å": {"O": [1.81, 1.92, 1.96, 2.04, 2.1, 2.18]}, "guest_off_its_site_Å": 0.03, "largest_move_of_a_host_atom_Å": 0.03, "the_cell's_moment_μB": 0, "highest_filled_orbital": {"eV": -0.16, "percent_on_the_guest": 0}, "lowest_empty_orbital": {"eV": 5.04, "percent_on_the_guest": 1}}}}}, "structure": {"host": {"relaxed_in": "r²SCAN", "relaxed_by": "our DFT code", "cell": {"a": 12.795, "b": 4.893, "c": 5.577, "beta": 104.55}, "sites": [["Nb", "8f", 0.1403, 0.2423, 0.2512], ["O", "4e", 0, 0.1056, 0.25], ["O", "8f", 0.1099, 0.4453, 0.9734], ["O", "8f", 0.2055, 0.07, 0.6279]], "starting_structure": "a measured one from the Crystallography Open Database"}, "defect_in_r²SCAN": {"supercell_vectors_Å": [[6.397, -7.339, 0.03], [-7.823, -2.446, 5.362], [-4.971, -7.339, -5.421]], "the_16_nearest_atoms_from_the_guest_by_charge_Å": {"+2, not settled": [["O", 0.04, 1.1, -1.47], ["O", -1.76, -0.58, 0.06], ["O", 1.08, -1.42, -0.62], ["O", 0.06, 1.75, 1.14], ["O", 1.48, 1.3, 0.91], ["O", 0.34, -0.68, 2.05], ["O", -0.99, -1.5, -2.59], ["O", 2.84, -1.21, 1.52], ["O", -2.8, 1.69, -1.09], ["O", -0.66, -3.22, 1.23], ["Nb", 2.15, 0.17, 2.85], ["Nb", -3.57, 0.15, 0.06], ["Nb", 0.79, -2.25, -2.68], ["Nb", -0.67, -2.22, 2.76], ["O", 2.57, 1.76, -1.89], ["Nb", 2.93, -2.3, 0.04]], "0": [["O", -0.01, 0.97, -1.55], ["O", -1.78, -0.73, -0.04], ["O", 1.0, -1.55, -0.67], ["O", -0.73, 1.52, 1.14], ["O", 1.78, 0.88, 0.64], ["O", 0.3, -0.83, 1.99], ["O", -1.09, -1.65, -2.73], ["Nb", 2.11, 0.07, 2.7], ["O", -2.87, 1.53, -1.2], ["O", 2.82, -1.47, 1.52], ["O", 1.01, 3.34, -0.67], ["Nb", -3.57, -0.03, -0.03], ["O", 2.52, 1.61, -2.05], ["O", -0.74, -3.38, 1.15], ["Nb", -0.72, -2.38, 2.67], ["Nb", 0.7, -2.37, -2.72]]}}}, "notes": {"on all the methods": ["Charges from +2 to −2 were calculated, in a supercell of 70 atoms whose images lie 9.7 Å apart. There, at one mean-value k-point, away from Γ, VASP relaxed 61 defect structures with PBEsol, and then, with r²SCAN, the best at each charge that the defect held. A relaxation stops, often at its first step in the second functional, once it is predicted to gain under 4 meV more in the first or 8 meV in the second (16 after its first step), and that gain is counted. One that runs out of steps may have up to 50 meV left. The size correction (after Kumagai and Oba) uses a static permittivity of 17 to 58 by axis. Of the structures in PBEsol, 16 began from random distortions, at charges of +2 and 0, and eleven of these came to no usable end. Where PBEsol left other forms near the best there, the lowest few were relaxed in r²SCAN too. That stage found no clearly lower state that is counted.", "An electron that might trap itself beside it wasn't sought.", "This Ta has no valence electron left to give once the defect's charge is 0, so at +2 the further holes are on the host's atoms.", "Only the nearest neighbours are listed, so longer bonds may be left out.", "Every value leaves out spin–orbit coupling, which in r²SCAN hardly changes the host's gap. It is strong in the 5d shell of Ta, so any level or spin that involves that shell is less sure.", "The host was relaxed with its symmetry kept. On a coarser k-mesh that both codes took, VASP's gap with the supercell's PAW files differs from our DFT code's in HSE06 by −0.085 eV (−2.1%), and in DD-RSH-CAM by −0.088 eV (−1.8%). The conduction-band bottom is set by our DFT code's gap, so depths below it from VASP's cells would change by as much against VASP's own.", "DD-RSH-CAM's share of exact exchange comes from the electronic permittivity in r²SCAN, and wasn't made self-consistent. Fitted to the screening in the random-phase approximation on r²SCAN's bands, its inverse range is 1.41 Å⁻¹.", "The search can still miss a lower structure. In 91 settled defects of a random sample, twelve further random starting structures at each charge that they held lowered the least energy at some Fermi level by over 0.1 eV in 11, in r²SCAN's first supercell. The median of those falls was 0.4 eV (17% of the gap), and the largest 1.9 eV. Counting unstable charges too, 27 of 424 states fell by over 0.1 eV. This record's values include no such further random structures.", "To scale any error here, 0.1 eV is 2.5% of this crystal's gap in HSE06. The tests and other runs of ours that the methods' notes cite mostly used earlier builds of the programs."], "on r²SCAN": ["Aligned by the mean electrostatic potential, HSE06's valence-band top lies 0.70 eV below r²SCAN's, and its conduction-band bottom 0.35 eV above r²SCAN's, whose gap is 3.01 eV with the supercell's settings. Unless it is said below, a deep level stays put while those edges move, so its depth changes by that edge's shift.", "With r²SCAN, VASP also relaxed the states that are stable or nearly so in a larger supercell, of 168 atoms whose images lie 12.8 Å apart, and corrected them likewise. That changed their energies by +0.12 eV at +2, +0.01 eV at +1 with the hole trapped, +0.03 eV at +1 with the hole trapped in another way and 0.00 eV at 0. The results include those changes, while the structures and the relaxation that follows a capture are the first cell's. Any other charge takes the change of the nearest one that was repeated without a trapped carrier. Counting from the valence-band top, the first cell alone gave (+2/0) at 0.81 eV. Not all of that is settled.", "At a charge of 0, it has 6 O at 1.83 to 2.18 Å, where Nb had 6 O at 1.80 to 2.22 Å. At a charge of +2, it has 6 O at 1.84 to 2.19 Å, where Nb had 6 O at 1.80 to 2.22 Å, and one O atom has moved 0.7 Å off its site, and two O have formed a bond of 1.51 Å.", "The following capture's numbers are only for information, and aren't settled, since the energy of one of its two charges isn't. At a charge of +1 the defect can capture an electron from the conduction-band bottom, which frees 3.60 eV. The atoms then move, by 3.1 amu^½ Å in mass-weighted distance, and give 1.04 eV to phonons, so the emission peaks at 2.56 eV. Of that relaxation, 0.28 eV is the correction for the cell's size, mostly for the ions' polarisation beyond it. The motion and its forces are only those within the cell. By the forces that set off that motion, the phonons' mean energy is 54 meV, and so the Huang–Rhys factor is 19. That makes the band 0.56 eV wide at half its height in the cold, and 0.63 eV at 300 K. The two states' parabolas cross 1.6 eV up, which is the classical barrier to capture without light. Any error in HSE06's gap passes into these energies. This capture is at the level (+1/0), 0.46 eV above the valence-band top and 3.60 eV below the conduction-band bottom. That isn't among the levels above, since the state at a charge of +1 misses being stable by 0.29 eV where it comes nearest. In that state the hole traps itself. 66% of its orbital is on one O, with 9% on another O nearby. The first O's bond to Ta, of 1.96 Å, lengthens by 0.15 Å, and its 2 bonds to Nb, of 2.12 to 2.23 Å, lengthen by between 0.09 and 0.11 Å.", "Where Ta has a partly filled d or f shell, its levels are less sure, since r²SCAN misplaces such a shell.", "At a charge of +2, but for the move of the valence-band top to HSE06's, holes are bound hardly more deeply than in the perfect crystal, if at all, and may lie on the host. So that charge isn't counted. The charge +1 misses being stable by 0.29 eV. But its hole is taken to move with the valence-band top from r²SCAN to HSE06, which adds 0.70 eV, while those at +2 aren't, with much the same bonds to the guest. So it may be stable, and its energy and levels aren't settled. Whether a charge more positive than 0 is stable isn't known, since that turns on an energy that this method can't give.", "These numbers aren't settled, and are only for information. With the Fermi level at the valence-band top, the formation energy came out at −1.49 eV at a charge of +2 and −0.45 eV at +1. A localised carrier's energy is from an orbital of the distorted cell without it, and moves with its band edge from r²SCAN to HSE06. Counted from the valence-band top, the runs put the level (+2/0) at 0.75 eV.", "O₂ is taken as no richer than at 1000 K and 1 bar, and all else is at 0 K.", "In such a compound of Nb, HSE06's gap may be too wide as well as too narrow, and the levels' depths err with it. The edges' error also passes into the formation energies of charged states, and of those with a shallow or localised carrier.", "The chemical potentials rest on energies at 0 K in r²SCAN, by our DFT code, of the elements, the host and any competing phases, each relaxed within its symmetry and searched for lower magnetic states in small cells. Those phases were picked from lists of known and predicted crystals by earlier calculations and learned potentials' estimates, so one may have been missed. Unmeasured cells that seem to be only the host with a little of the guest weren't counted.", "The formation energy depends only on the difference between the two chemical potentials, and other pairs may give the same.", "The potentials depend on a compound of which our lists have no measured structure. If it isn't really so stable, the defect would usually cost less."], "on HSE06": ["Our DFT code then relaxed the perfect cell and three of the defect's structures in HSE06, on the same lattice. The perfect cell's atoms moved by up to 0.11 Å, which gained 1.05 eV, and the defect's structures were given the same moves beforehand. The valence-band top and the gap of 4.08 eV are HSE06's by our DFT code for the crystal's own cell, whose atoms were relaxed likewise, but on a k-mesh and with its symmetry kept. That widened the gap by 0.02 eV.", "The study in r²SCAN has these doubts. At a charge of +2, but for the move of the valence-band top to HSE06's, holes are bound hardly more deeply than in the perfect crystal, if at all, and may lie on the host. So that charge isn't counted. The charge +1 misses being stable by 0.29 eV. But its hole is taken to move with the valence-band top from r²SCAN to HSE06, which adds 0.70 eV, while those at +2 aren't, with much the same bonds to the guest. So it may be stable, and its energy and levels aren't settled. Whether a charge more positive than 0 is stable isn't known, since that turns on an energy that this method can't give. The hybrid started only from its structures, so a level beside a charge of +2 isn't settled here either.", "At a charge of +2, some of the holes are in a bond between the host's own O atoms. In HSE06 the lowest such bond that we found in the perfect crystal, calculated likewise, has its own level (+2/0) 0.92 eV above the valence-band top. The defect's state in HSE06 lies 0.17 eV higher than it would with such holes in such bonds far away, so they are taken as the host's, and that method counts no charge from +2 up. Whether a charge more positive than 0 is stable isn't known.", "At each structure's end our DFT code searched for a lower electronic state, with the net spin free. The atoms were held in that search, so it can miss a state that is lower only once they have moved. For the states that count it found none more than 0.03 eV lower.", "With r²SCAN, VASP also relaxed the states that are stable or nearly so in a larger supercell, of 168 atoms whose images lie 12.8 Å apart, and corrected them likewise. That changed their energies by +0.12 eV at +2, +0.03 eV at +1 and 0.00 eV at 0. HSE06 wasn't run in that cell, and its energies at those charges are given the same changes. Any other charge takes the change of the nearest one that was repeated without a trapped carrier. Where its own hole is spread and not trapped, that state takes the change of the one without it.", "As the Fermi level rises through the gap, the defect's charge seems to go from +2 to 0. (+2/0) isn't settled, and came out 0.83 eV above the valence-band top and 3.25 eV below the conduction-band bottom. It takes more than one electron at once (negative U), and there the charge +1 lies 0.37 eV higher. No negative state was found to be stable in the gap.", "Counting from the valence-band top, the study from r²SCAN's energies, in HSE06's gap of 4.06 eV on r²SCAN's structure, has (+2/0) at 0.75 eV. Not all of that study's levels are settled.", "At a charge of 0, it has 6 O at 1.81 to 2.19 Å, where Nb had 6 O at 1.76 to 2.22 Å. At a charge of +2, it has 6 O at 1.82 to 2.21 Å, where Nb had 6 O at 1.76 to 2.22 Å, and one O atom has moved 0.7 Å off its site, and two O have formed a bond of 1.46 Å.", "The defect's own relaxation in HSE06 gained 0.11 eV at +2, 0.09 eV at +1 and 0.03 eV at 0.", "The following capture's numbers are only for information, and aren't settled, since one of its two states isn't counted as stable. At a charge of +2 the defect can capture an electron from the conduction-band bottom, which frees 2.87 eV. Its luminescence isn't settled, since with the atoms held the charge of +1 didn't stay on the defect, so these numbers are only for information. The atoms then move, by 7.7 amu^½ Å in mass-weighted distance, and give 2.82 eV to phonons, so the emission peaks at 0.06 eV. Of that relaxation, 0.13 eV is the correction for the cell's size, mostly for the ions' polarisation beyond it. The motion and its forces are only those within the cell. By the forces that set off that motion, the phonons' mean energy is 18 meV, and so the Huang–Rhys factor is 157. That makes the band 0.53 eV wide at half its height in the cold, and 0.92 eV at 300 K. The two states' parabolas cross 0.00 eV up, which is the classical barrier to capture without light. Any error in HSE06's gap passes into these energies. This capture is at the level (+2/+1), 1.21 eV above the valence-band top and 2.87 eV below the conduction-band bottom. That isn't among the levels above, since the state at a charge of +1 misses being stable by 0.37 eV where it comes nearest. In that state, with one unpaired electron and 76% of the atoms' spin on one O, it has 6 O at 1.81 to 2.16 Å, where Nb had 6 O at 1.76 to 2.22 Å.", "Where Ta has a partly filled d or f shell, its levels are less sure, since its starting structures and spins come from semilocal functionals, and a hybrid too can misplace such a shell.", "In such a compound of Nb, HSE06's gap may be too wide as well as too narrow, and the levels' depths err with it."], "on DD-RSH-CAM": ["Our DFT code then relaxed the perfect cell and three of the defect's structures in DD-RSH-CAM, on the same lattice. The perfect cell's atoms moved by up to 0.15 Å, which gained 1.88 eV, and the defect's structures were given the same moves beforehand. The valence-band top and the gap of 4.82 eV are DD-RSH-CAM's by our DFT code for the crystal's own cell, whose atoms were relaxed likewise, but on a k-mesh and with its symmetry kept. That hardly changed the gap. DD-RSH-CAM's share of exact exchange falls from 100% at short range to 18% at long range, which is the inverse of the crystal's electronic permittivity, and is half way between at 0.3 Å. Where a band edge is made of d levels whose shell isn't full, DD-RSH-CAM's gap can be far too wide: by 1 to 3 eV in the monoxides from MnO to NiO (Liu et al., 2020, J. Phys.: Condens. Matter 32, 015502). In our tests it is 0.7 eV too wide in TiO₂, whose shell is empty, and in LiCoO₂, whose cobalt has no moment, it is 6.5 eV where HSE06 gives 4.2.", "The study in r²SCAN has these doubts. At a charge of +2, but for the move of the valence-band top to HSE06's, holes are bound hardly more deeply than in the perfect crystal, if at all, and may lie on the host. So that charge isn't counted. The charge +1 misses being stable by 0.29 eV. But its hole is taken to move with the valence-band top from r²SCAN to HSE06, which adds 0.70 eV, while those at +2 aren't, with much the same bonds to the guest. So it may be stable, and its energy and levels aren't settled. Whether a charge more positive than 0 is stable isn't known, since that turns on an energy that this method can't give. The hybrid started only from its structures, so a level beside a charge of +2 isn't settled here either.", "At a charge of +2, some of the holes are in a bond between the host's own O atoms. In DD-RSH-CAM the lowest such bond that we found in the perfect crystal, calculated likewise, has its own level (+2/0) 1.52 eV above the valence-band top. The defect's state in DD-RSH-CAM lies 0.16 eV higher than it would with such holes in such bonds far away, so they are taken as the host's, and that method counts no charge from +2 up. Whether a charge more positive than 0 is stable isn't known.", "At each structure's end our DFT code searched for a lower electronic state, with the net spin free. The atoms were held in that search, so it can miss a state that is lower only once they have moved. For the states that count it found none more than 0.03 eV lower.", "With r²SCAN, VASP also relaxed the states that are stable or nearly so in a larger supercell, of 168 atoms whose images lie 12.8 Å apart, and corrected them likewise. That changed their energies by +0.12 eV at +2, +0.03 eV at +1 and 0.00 eV at 0. DD-RSH-CAM wasn't run in that cell, and its energies at those charges are given the same changes. Any other charge takes the change of the nearest one that was repeated without a trapped carrier. Where its own hole is spread and not trapped, that state takes the change of the one without it.", "As the Fermi level rises through the gap, the defect's charge seems to go from +2 to 0. (+2/0) isn't settled, and came out 1.44 eV above the valence-band top and 3.38 eV below the conduction-band bottom. It takes more than one electron at once (negative U), and there the charge +1 lies 0.17 eV higher. No negative state was found to be stable in the gap.", "Counting from the valence-band top, the study from r²SCAN's energies, in HSE06's gap of 4.1 eV, has (+2/0) at 0.75 eV. That puts (+2/0) 3.31 eV below HSE06's conduction-band bottom. Not all of that study's levels are settled.", "At a charge of 0, it has 6 O at 1.81 to 2.18 Å, where Nb had 6 O at 1.75 to 2.21 Å. At a charge of +2, it has 5 O at 1.81 to 2.14 Å, where Nb had 5 O at 1.75 to 2.12 Å, and one O atom has moved 0.7 Å off its site, and two O have formed a bond of 1.44 Å.", "The defect's own relaxation in DD-RSH-CAM gained 0.17 eV at +2, 0.14 eV at +1 and 0.03 eV at 0.", "The following capture's numbers are only for information, and aren't settled, since one of its two states isn't counted as stable. At a charge of +2 the defect can capture an electron from the conduction-band bottom, which frees 3.21 eV. Its luminescence isn't settled, since with the atoms held the charge of +1 didn't stay on the defect, so these numbers are only for information. The atoms then move, by 8.0 amu^½ Å in mass-weighted distance, and give 2.95 eV to phonons, so the emission peaks at 0.26 eV. Of that relaxation, 0.13 eV is the correction for the cell's size, mostly for the ions' polarisation beyond it. The motion and its forces are only those within the cell. By the forces that set off that motion, the phonons' mean energy is 21 meV, and so the Huang–Rhys factor is 141. That makes the band 0.58 eV wide at half its height in the cold, and 0.94 eV at 300 K. The two states' parabolas cross 0.01 eV up, which is the classical barrier to capture without light. Any error in DD-RSH-CAM's gap passes into these energies. This capture is at the level (+2/+1), 1.61 eV above the valence-band top and 3.21 eV below the conduction-band bottom. That isn't among the levels above, since the state at a charge of +1 misses being stable by 0.17 eV where it comes nearest. In that state, with one unpaired electron and 83% of the atoms' spin on one O, it has 6 O at 1.80 to 2.18 Å, where Nb had 6 O at 1.75 to 2.21 Å, and lies 0.3 Å off the site.", "Where Ta has a partly filled d or f shell, its levels are less sure, since its starting structures and spins come from semilocal functionals, and a hybrid too can misplace such a shell."]}, "run_times": ["HSE06 single point, with a search for lower states, in our DFT code, 2 runs (70 atoms): 276 to 588 s each on 8 vCPUs (AMD EPYC, Intel Xeon).", "HSE06 relaxation, with a search for lower states, in our DFT code, 4 runs (70 atoms): 216 to 709 s each on 8 vCPUs (AMD EPYC).", "HSE06 band edges of the host in our DFT code (14 atoms): 23 s on 16 vCPUs (AMD EPYC).", "HSE06 relaxation of the host's own cell in our DFT code (14 atoms): 71 s on 8 vCPUs (AMD EPYC).", "HSE06 band edges of the host in our DFT code (14 atoms): 105 s on 8 vCPUs (Intel Xeon).", "DD-RSH-CAM single point, with a search for lower states, in our DFT code, 2 runs (70 atoms): 458 to 716 s each on 8 vCPUs (AMD EPYC).", "DD-RSH-CAM relaxation, with a search for lower states, in our DFT code, 4 runs (70 atoms): 336 to 2,495 s each on 8 vCPUs (AMD EPYC, Intel Xeon).", "DD-RSH-CAM band edges of the host in our DFT code (14 atoms): 26 s on 16 vCPUs (AMD EPYC).", "DD-RSH-CAM relaxation of the host's own cell in our DFT code (14 atoms): 243 s on 8 vCPUs (Intel Xeon).", "DD-RSH-CAM band edges of the host in our DFT code (14 atoms): 176 s on 8 vCPUs (Intel Xeon).", "HSE06 single point of a reference in our DFT code, 2 runs (1 atoms): 20 to 27 s each on 8 vCPUs (AMD EPYC).", "r²SCAN single point, with a search for lower states, in our DFT code, 3 runs (70 atoms): 82 to 210 s each on 8 vCPUs (Intel Xeon).", "r²SCAN single point of a reference in our DFT code, 2 runs (1 atoms): 4 to 5 s each on 8 vCPUs (AMD EPYC)."]}